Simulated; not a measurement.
{"formula": "SrIrAlSi2", "space_group": "I-4m2", "property": "electric field gradients and quadrupole couplings", "method": {"name": "r²SCAN", "program": "dft", "known_error": "These runs use's own PAW data, which differ from the ground state's."}, "notes": ["The gradients are for atoms at rest. Vzz is the tensor's principal value of largest size. A coupling is the size of eQVzz/h, for the isotope's tabulated quadrupole moment Q (Stone, IAEA, INDC(NDS)-0833, 2021).", "Spin–orbit coupling is left out, which can move the gradients at and beside Ir. In our tests it moved some heavy elements' by next to nothing, and Bi's in Bi₂Se₃ by over half."], "caution": "Some of these results are doubtful; see the notes after them.", "structure": {"cell": {"a": 4.083, "c": 10.788}, "sites": [["Sr", "2a", 0, 0, 0], ["Ir", "2c", 0, 0.5, 0.25], ["Al", "2d", 0, 0.5, 0.75], ["Si", "4e", 0, 0, 0.3813]], "relaxed_in": "r²SCAN", "starting_structure": "a calculated one from the Alexandria database"}, "values": {"sites": {"Sr": {"Vzz_1e21_V_per_m2": -1.39, "asymmetry": 0.0, "isotope": "87Sr", "quadrupole_coupling_size_MHz": 10.2, "highest_NQR_line_MHz": 1.7}, "Ir": {"Vzz_1e21_V_per_m2": -4.98, "asymmetry": 0.0, "Vzz_axis": "along c", "isotope": "191Ir", "quadrupole_coupling_size_MHz": 98.2, "highest_NQR_line_MHz": 49.1}, "Al": {"Vzz_1e21_V_per_m2": -0.48, "asymmetry": 0.0, "isotope": "27Al", "quadrupole_coupling_size_MHz": 1.69, "highest_NQR_line_MHz": 0.507}, "Si": {"Vzz_1e21_V_per_m2": 2.17, "asymmetry": 0.16}}}, "ground_state": {"method": "r²SCAN", "program": "dft", "energy_above_hull_meV_per_atom": 76, "magnetic_order": "none"}, "notes_on_the_results": {"notes": ["By Löwdin's projections in the DFT code, Ir's d orbitals hold 8.16 electrons, and dxy + dx²−y² − (dxz + dyz)/2 − dz² is +0.10, with z along the axis of Vzz. These counts move charge from anions to cations, so they compare only between sites with like neighbours, and to about 0.03 electron. A positive imbalance makes Vzz more positive, but uneven p orbitals, which aren't counted, often outweigh it.", "The gradient at Ir is less sure than the known error says.", "At Sr, Al and Si, a coarser mesh of k-points may change the gradient by up to a quarter, or by 0.04 × 10²¹ V/m² where it is small."]}, "run_times": {"this_property": ["r²SCAN single point with electric field gradients (5 atoms, 4,608 k-points): 54 s on 4 vCPUs (Intel Xeon).", "r²SCAN single point with electric field gradients on a coarser k-mesh as a check (5 atoms, 2,048 k-points): 16 s on 4 vCPUs (Intel Xeon).", "r²SCAN single point (5 atoms, 972 k-points): 13 s on 4 vCPUs (Intel Xeon).", "Together these used 5.5 vCPU-minutes."]}}